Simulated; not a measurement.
{"formula": "Ba2Bi2S5", "space_group": "C2/m", "property": "refractive index and optical absorption", "method": {"name": "r²SCAN with spin–orbit coupling, by independent particles, with the shift that would give HSE06's gap without the coupling, and without excitons, local fields or phonons", "program": "dft", "known_error": "In our tests it missed 15 measured gaps of compounds of Tl, Pb or Bi by 0.4 eV on average, mostly too low, and eight refractive indices were 4% too high."}, "notes": ["Each transition is smeared by 0.1 eV, which limits how well an onset is placed.", "The remaining notes are on the crystal's structure and ground state.", "Without spin–orbit coupling, the gap in r²SCAN+rVV10 of a compound of Pb, Bi or Po can be far wider than the real one, as it is in PbTe and Bi₂Te₃.", "With spin–orbit coupling a gap in r²SCAN+rVV10 is usually too narrow, so it needn't be nearer the real one than the gap without."], "structure": {"cell": {"a": 14.515, "b": 5.364, "c": 8.436, "beta": 125.01}, "sites": [["Ba", "4i", 0.3808, 0, 0.7336], ["Bi", "4i", 0.1113, 0, 0.8082], ["S", "2a", 0, 0, 0], ["S", "4i", 0.122, 0, 0.492], ["S", "4i", 0.3553, 0, 0.0918]], "relaxed_in": "r²SCAN+rVV10", "starting_structure": "a calculated one from the Alexandria database"}, "values": {"refractive_index_at_long_wavelengths": 3.12, "electronic_permittivity": 9.71, "refractive_index_at_589_nm": 3.49, "refractive_index_at_589_nm_by_polarisation": {"along b": 3.48, "at 59° from a": 3.27, "at 24° from c": 3.8}, "birefringence_at_long_wavelengths": 0.458, "birefringence_at_589_nm": 0.531, "abbe_number": null, "onset_of_direct_absorption_at_1_per_μm_eV": 1.42, "onset_above_band_gap_eV": 0.04, "onset_of_direct_absorption_at_10_per_μm_eV": 1.69, "direct_absorption_at_589_nm_per_μm": 21, "efficiency_of_an_ideal_solar_cell_0.5_μm_thick_by_direct_absorption_percent": 31.7}, "ground_state": {"method": "r²SCAN+rVV10", "program": "dft", "energy_above_hull_meV_per_atom": 90, "magnetic_order": "none"}, "notes_on_the_results": {"notes": ["Every transition is moved up by 0.33 eV, which without the coupling would make the least direct gap 2.07 eV, as in HSE06. The coupling narrows r²SCAN's least direct gap by 0.65 eV, to 1.08 eV, which the shift makes 1.42 eV. It narrows r²SCAN's band gap by 0.59 eV, and the same change turns the 1.97 eV in HSE06 into 1.38 eV.", "Some polarisation reaches 1 per μm at 1.42 eV, and at 1.68 eV all of them do, a spread of 0.26 eV. The first polarisation lies along b and the last nearly perpendicular to the bc plane, 90° apart.", "Up to 8 eV, the mean ε₂, smoothed, has peaks of 9.2 at 2.4 eV and 9.9 at 3.3 eV.", "Light of 589 nm lies above the direct gap, so the index there is the real part of a complex one, which we haven't tested and which can change fast with the wavelength. The mean index doesn't rise from 656 nm to 486, where it is 3.55 and 3.02, so it has no Abbe number.", "Sunlight (AM1.5G) offers 33.7 mA/cm² above the band gap of 1.38 eV, of which a film 500 nm thick on a mirror, with no reflection at its front, absorbs 31.9. With only the radiative loss of a perfect absorber with that gap, a film's efficiency would be 31.7%.", "Without the coupling, by the same functional and shift, absorption would reach 1 per μm at 2.11 eV, which is 0.14 eV above its band gap of 1.97 eV; the spread between polarisations would be 0.37 eV; at 589 nm the absorption would be 0.35 per μm and the index 3.69; a film's efficiency would be 19.0%."]}, "run_times": {"this_property": ["r²SCAN single point, 2 runs (9 atoms): 9 s (45 k-points) and 16 s (180 k-points) on 4 vCPUs (AMD EPYC).", "r²SCAN single point with band energies, 3 runs (9 atoms, 45 k-points): from 9 s (bands at 15 k-points) to 13 s (bands at 81 k-points) on 4 vCPUs (AMD EPYC), summing to 33 s.", "HSE06 single point with band energies (9 atoms, 45 k-points, bands at 7 k-points): 21 s on 16 vCPUs (AMD EPYC).", "r²SCAN+SOC single point with band energies (9 atoms, 45 k-points, with a search for the band edges over many further k-points): 15 s on 16 vCPUs (AMD EPYC).", "r²SCAN+SOC single point with independent-particle optics (9 atoms, 60 k-points, 1,620-point k-mesh for the optics, 116 empty bands): 44 min on 16 vCPUs (AMD EPYC).", "r²SCAN single point with independent-particle optics (9 atoms, 60 k-points, 1,620-point k-mesh for the optics, 58 empty bands): 2.0 min on 16 vCPUs (AMD EPYC).", "r²SCAN single point with independent-particle optics (9 atoms, 72 k-points, 58 empty bands): 5.3 min on 4 vCPUs (AMD EPYC).", "Together these used 13 vCPU-hours."]}}